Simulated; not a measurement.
{"formula": "ScRh3C", "space_group": "Pm-3m", "property": "Raman spectrum", "method": {"name": "harmonic modes at Γ, from force constants by perturbation theory in r²SCAN", "program": "The DFT code, with our own scripts for the modes and their symmetries", "known_error": "In our tests on 8 metals, half of 23 measured Raman lines were met within 2.1%, but three were 13 to 15% off."}, "notes": ["The k-points can move a metal's low modes far: in our tests a denser mesh raised one by half in one metal, and made a large imaginary one real in another."], "values": {"lines_allowed_by_symmetry": 0, "strongest_line_cm-1": null, "strongest_line_percent_of_area": null, "strongest_line_efficiency_1e-9_per_cm_per_sr": 0, "total_efficiency_1e-9_per_cm_per_sr": 0, "lines": [], "optical_modes_by_where_symmetry_allows_them": {"infrared": "3T1u", "neither Raman nor infrared": "T2u"}}, "structure": {"cell": {"a": 4.069}, "sites": [["Sc", "1a", 0, 0, 0], ["Rh", "3c", 0, 0.5, 0.5], ["C", "1b", 0.5, 0.5, 0.5]], "relaxed_in": "r²SCAN", "starting_structure": "a calculated one from the Materials Project"}, "ground_state": {"method": "r²SCAN", "program": "dft", "energy_above_hull_meV_per_atom": 75, "magnetic_order": "none"}, "notes_on_the_results": {"notes": ["There is no first-order Raman line. Weaker scattering by pairs of phonons isn't calculated.", "A separate calculation of its harmonic spectrum, by frozen waves, found no imaginary mode at its own wavevectors."]}, "run_times": {"this_property": ["r²SCAN DFPT Γ-point phonons with their ground state (5 atoms, 1,372 k-points): 1.9 min on 16 vCPUs (AMD EPYC)."]}}